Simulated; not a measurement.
{"material": "amorphous Be₀.₇Ga₀.₃O₁.₁₅ on GaN", "family": "amorphous insulators on GaN and silicon carbide", "design": {"channel": "GaN", "host": "Be", "guest": "Ga", "share": 0.3, "nitrogen": 0}, "what": "one periodic stack of amorphous Be₀.₇Ga₀.₃O₁.₁₅ and GaN(0001), with two interfaces", "formula": "Be47Ga140H18N120O86", "method": "Quenched from the melt with the learned potential PET-MAD, and partly relaxed in r²SCAN with the channel's inner planes held. The barriers use this stack's line-up, HSE06 edges for the channel, and dielectric-dependent PBE0 edges for the vibrating glass. The channel is two mirrored halves, whose backs are capped with hydrogen and face each other across a gap.", "check_against_measurements": {"summary": "Barriers for holes were compared with 18 photoemission values from three groups, mostly of simple oxides on GaN. A change of insulator within one group's values was 0.63 eV off, against 1.03 eV for predicting no change, but among the metal oxides alone it was hardly better than predicting no change. Barriers for electrons failed the same check (1.6 eV off, no better than no change), and oxynitrides, the interface's own dipole and the other properties are unchecked.", "properties": {"barrier for holes": {"bar": "missed, with an error in a change of 0.63 eV, where 0.5 was allowed and predicting no change gives 1.03", "least_change_taken_as_resolved": "0.65 eV"}}, "failed": {"barrier for electrons": "an error in a change of 1.63 eV, against a bar of 0.50 and 1.60 for predicting no change"}}, "known_limit": "Against 12 measured cases on GaN and SiC, ten of this method's conduction edges were within about 0.8 eV, as often high as low. MgO's was about 3 eV too low, and that of an oxide of Al and Ti 1.5 eV too high. So a change in the barrier for electrons between insulators was no better than predicting none.", "caveats": ["By our own rule, a cell is partly crystallised if its cations' strongest Bragg peak is over half a perfect crystal's. Glassy ones have 0.15 to 0.4 of it, and some lie between.", "The hybrid's gaps of these glasses can miss those of real films by about 2 eV either way. Silica's is 9.9 eV against a measured 8.9 (Afanas'ev and Stesmans, 2000), and MgO's barriers on GaN are 2.3 eV for holes and 0.1 for electrons, against a measured 1.2 and 2.8 (Supardan and colleagues, 2019)."], "quench_ps": 14.4, "partly_crystallised": false, "strongest_bragg_peak_of_the_cations": 0.135, "barriers_ev": {"electrons": 1.344, "holes": 1.983}, "r2scan_gap_at_one_k_point_ev": 2.383, "largest_force_left_ev_angstrom": 0.054, "structure_from_learned_potential": {"lattice_angstrom": [[9.567, 5.524, 0.0], [-9.567, 5.524, 0.0], [0.0, 0.0, 45.248]], "sites_fractional": [["Ga", 0.9993, 0.4956, 0.6162], ["Ga", 0.1688, 0.8327, 0.6194], ["Ga", 0.9921, 0.9863, 0.6227], ["Ga", 0.167, 0.3321, 0.6218], ["Ga", 0.3303, 0.6645, 0.6169], ["Ga", 0.3319, 0.1636, 0.6201], ["Ga", 0.5008, 0.5022, 0.6207], ["Ga", 0.6611, 0.8294, 0.6185], ["Ga", 0.5027, 0.0006, 0.6191], ["Ga", 0.6696, 0.3315, 0.6203], ["Ga", 0.8363, 0.6602, 0.6184], ["Ga", 0.8368, 0.166, 0.6215], ["N", 0.165, 0.6665, 0.6045], ["N", 0.3347, 0.9989, 0.6056], ["N", 0.1597, 0.1597, 0.6083], ["N", 0.3323, 0.4951, 0.6053], ["N", 0.4981, 0.8335, 0.6044], ["N", 0.5012, 0.3333, 0.6076], ["N", 0.6702, 0.6653, 0.6058], ["N", 0.833, 0.9971, 0.6074], ["N", 0.671, 0.1659, 0.6057], ["N", 0.8308, 0.4934, 0.6038], ["N", 0.0014, 0.8307, 0.6057], ["N", 0.001, 0.3267, 0.6053], ["Ga", 0.1666, 0.6673, 0.5618], ["Ga", 0.3336, 0.9998, 0.5626], ["Ga", 0.165, 0.1656, 0.5639], ["Ga", 0.333, 0.4984, 0.5626], ["Ga", 0.5, 0.834, 0.5619], ["Ga", 0.5006, 0.3337, 0.5634], ["Ga", 0.667, 0.6661, 0.5627], ["Ga", 0.834, 0.0002, 0.5634], ["Ga", 0.6679, 0.167, 0.5628], ["Ga", 0.8325, 0.4989, 0.5617], ["Ga", 0.0004, 0.8336, 0.5627], ["Ga", 0.0001, 0.3313, 0.5626], ["N", 0.0, 0.5, 0.5485], ["N", 0.1667, 0.8333, 0.5485], ["N", 0.0, 0.0, 0.5485], ["N", 0.1667, 0.3333, 0.5485], ["N", 0.3333, 0.6667, 0.5485], ["N", 0.3333, 0.1667, 0.5485], ["N", 0.5, 0.5, 0.5485], ["N", 0.6667, 0.8333, 0.5485], ["N", 0.5, 0.0, 0.5485], ["N", 0.6667, 0.3333, 0.5485], ["N", 0.8333, 0.6667, 0.5485], ["N", 0.8333, 0.1667, 0.5485], ["Ga", 0.0, 0.5, 0.5053], ["Ga", 0.1667, 0.8333, 0.5053], ["Ga", 0.0, 0.0, 0.5053], ["Ga", 0.1667, 0.3333, 0.5053], ["Ga", 0.3333, 0.6667, 0.5053], ["Ga", 0.3333, 0.1667, 0.5053], ["Ga", 0.5, 0.5, 0.5053], ["Ga", 0.6667, 0.8333, 0.5053], ["Ga", 0.5, 0.0, 0.5053], ["Ga", 0.6667, 0.3333, 0.5053], ["Ga", 0.8333, 0.6667, 0.5053], ["Ga", 0.8333, 0.1667, 0.5053], ["N", 0.1667, 0.6667, 0.4911], ["N", 0.3333, 1.0, 0.4911], ["N", 0.1667, 0.1667, 0.4911], ["N", 0.3333, 0.5, 0.4911], ["N", 0.5, 0.8333, 0.4911], ["N", 0.5, 0.3333, 0.4911], ["N", 0.6667, 0.6667, 0.4911], ["N", 0.8333, 1.0, 0.4911], ["N", 0.6667, 0.1667, 0.4911], ["N", 0.8333, 0.5, 0.4911], ["N", 0.0, 0.8333, 0.4911], ["N", 1.0, 0.3333, 0.4911], ["Ga", 0.1667, 0.6667, 0.4479], ["Ga", 0.3333, 1.0, 0.4479], ["Ga", 0.1667, 0.1667, 0.4479], ["Ga", 0.3333, 0.5, 0.4479], ["Ga", 0.5, 0.8333, 0.4479], ["Ga", 0.5, 0.3333, 0.4479], ["Ga", 0.6667, 0.6667, 0.4479], ["Ga", 0.8333, 1.0, 0.4479], ["Ga", 0.6667, 0.1667, 0.4479], ["Ga", 0.8333, 0.5, 0.4479], ["Ga", 0.0, 0.8333, 0.4479], ["Ga", 1.0, 0.3333, 0.4479], ["N", 0.0, 0.5, 0.4337], ["N", 0.1667, 0.8333, 0.4337], ["N", 0.0, 0.0, 0.4337], ["N", 0.1667, 0.3333, 0.4337], ["N", 0.3333, 0.6667, 0.4337], ["N", 0.3333, 0.1667, 0.4337], ["N", 0.5, 0.5, 0.4337], ["N", 0.6667, 0.8333, 0.4337], ["N", 0.5, 0.0, 0.4337], ["N", 0.6667, 0.3333, 0.4337], ["N", 0.8333, 0.6667, 0.4337], ["N", 0.8333, 0.1667, 0.4337], ["Ga", 0.0, 0.5, 0.3905], ["Ga", 0.1667, 0.8333, 0.3905], ["Ga", 0.0, 0.0, 0.3905], ["Ga", 0.1667, 0.3333, 0.3905], ["Ga", 0.3333, 0.6667, 0.3905], ["Ga", 0.3333, 0.1667, 0.3905], ["Ga", 0.5, 0.5, 0.3905], ["Ga", 0.6667, 0.8333, 0.3905], ["Ga", 0.5, 0.0, 0.3905], ["Ga", 0.6667, 0.3333, 0.3905], ["Ga", 0.8333, 0.6667, 0.3905], ["Ga", 0.8333, 0.1667, 0.3905], ["N", 0.1667, 0.6667, 0.3763], ["N", 0.3333, 1.0, 0.3763], ["N", 0.1667, 0.1667, 0.3763], ["N", 0.3333, 0.5, 0.3763], ["N", 0.5, 0.8333, 0.3763], ["N", 0.5, 0.3333, 0.3763], ["N", 0.6667, 0.6667, 0.3763], ["N", 0.8333, 1.0, 0.3763], ["N", 0.6667, 0.1667, 0.3763], ["N", 0.8333, 0.5, 0.3763], ["N", 0.0, 0.8333, 0.3763], ["N", 1.0, 0.3333, 0.3763], ["H", 0.3333, 1.0, 0.3538], ["H", 0.1667, 0.1667, 0.3538], ["H", 0.3333, 0.5, 0.3538], ["H", 0.5, 0.8333, 0.3538], ["H", 0.6667, 0.6667, 0.3538], ["H", 0.6667, 0.1667, 0.3538], ["H", 0.8333, 0.5, 0.3538], ["H", 0.0, 0.8333, 0.3538], ["H", 1.0, 0.3333, 0.3538], ["Ga", 0.0048, 0.4986, 0.0014], ["Ga", 0.1711, 0.8378, 0.0032], ["Ga", 0.0004, 0.0015, 0.9993], ["Ga", 0.167, 0.3335, 0.002], ["Ga", 0.3307, 0.6636, 0.9992], ["Ga", 0.3375, 0.1762, 0.9996], ["Ga", 0.5017, 0.5036, 0.9989], ["Ga", 0.6593, 0.8248, 0.0007], ["Ga", 0.5042, 0.0057, 0.0022], ["Ga", 0.6767, 0.3401, 0.9963], ["Ga", 0.8395, 0.6823, 0.0006], ["Ga", 0.8307, 0.1619, 0.0001], ["N", 0.1676, 0.6679, 0.015], ["N", 0.3379, 0.0087, 0.0144], ["N", 0.1674, 0.167, 0.0145], ["N", 0.334, 0.5002, 0.0149], ["N", 0.4958, 0.8325, 0.0138], ["N", 0.5103, 0.3394, 0.0125], ["N", 0.6661, 0.6643, 0.015], ["N", 0.8298, 0.9941, 0.014], ["N", 0.671, 0.1741, 0.0142], ["N", 0.8386, 0.5088, 0.012], ["N", 0.0082, 0.8425, 0.0161], ["N", 0.9973, 0.3274, 0.015], ["Ga", 0.167, 0.6665, 0.0578], ["Ga", 0.334, 0.002, 0.0576], ["Ga", 0.1666, 0.1661, 0.0574], ["Ga", 0.3339, 0.5003, 0.0575], ["Ga", 0.4992, 0.8326, 0.0573], ["Ga", 0.5024, 0.3347, 0.0563], ["Ga", 0.6663, 0.6659, 0.0576], ["Ga", 0.8333, 0.9991, 0.0571], ["Ga", 0.6679, 0.1688, 0.0573], ["Ga", 0.8334, 0.501, 0.0564], ["Ga", 0.0009, 0.8349, 0.0582], ["Ga", 0.9994, 0.3318, 0.0578], ["N", 0.0, 0.5, 0.0715], ["N", 0.1667, 0.8333, 0.0715], ["N", 0.0, 0.0, 0.0715], ["N", 0.1667, 0.3333, 0.0715], ["N", 0.3333, 0.6667, 0.0715], ["N", 0.3333, 0.1667, 0.0715], ["N", 0.5, 0.5, 0.0715], ["N", 0.6667, 0.8333, 0.0715], ["N", 0.5, 0.0, 0.0715], ["N", 0.6667, 0.3333, 0.0715], ["N", 0.8333, 0.6667, 0.0715], ["N", 0.8333, 0.1667, 0.0715], ["Ga", 0.0, 0.5, 0.1148], ["Ga", 0.1667, 0.8333, 0.1148], ["Ga", 0.0, 0.0, 0.1148], ["Ga", 0.1667, 0.3333, 0.1148], ["Ga", 0.3333, 0.6667, 0.1148], ["Ga", 0.3333, 0.1667, 0.1148], ["Ga", 0.5, 0.5, 0.1148], ["Ga", 0.6667, 0.8333, 0.1148], ["Ga", 0.5, 0.0, 0.1148], ["Ga", 0.6667, 0.3333, 0.1148], ["Ga", 0.8333, 0.6667, 0.1148], ["Ga", 0.8333, 0.1667, 0.1148], ["N", 0.1667, 0.6667, 0.1289], ["N", 0.3333, 1.0, 0.1289], ["N", 0.1667, 0.1667, 0.1289], ["N", 0.3333, 0.5, 0.1289], ["N", 0.5, 0.8333, 0.1289], ["N", 0.5, 0.3333, 0.1289], ["N", 0.6667, 0.6667, 0.1289], ["N", 0.8333, 1.0, 0.1289], ["N", 0.6667, 0.1667, 0.1289], ["N", 0.8333, 0.5, 0.1289], ["N", 0.0, 0.8333, 0.1289], ["N", 1.0, 0.3333, 0.1289], ["Ga", 0.1667, 0.6667, 0.1722], ["Ga", 0.3333, 1.0, 0.1722], ["Ga", 0.1667, 0.1667, 0.1722], ["Ga", 0.3333, 0.5, 0.1722], ["Ga", 0.5, 0.8333, 0.1722], ["Ga", 0.5, 0.3333, 0.1722], ["Ga", 0.6667, 0.6667, 0.1722], ["Ga", 0.8333, 1.0, 0.1722], ["Ga", 0.6667, 0.1667, 0.1722], ["Ga", 0.8333, 0.5, 0.1722], ["Ga", 0.0, 0.8333, 0.1722], ["Ga", 1.0, 0.3333, 0.1722], ["N", 0.0, 0.5, 0.1863], ["N", 0.1667, 0.8333, 0.1863], ["N", 0.0, 0.0, 0.1863], ["N", 0.1667, 0.3333, 0.1863], ["N", 0.3333, 0.6667, 0.1863], ["N", 0.3333, 0.1667, 0.1863], ["N", 0.5, 0.5, 0.1863], ["N", 0.6667, 0.8333, 0.1863], ["N", 0.5, 0.0, 0.1863], ["N", 0.6667, 0.3333, 0.1863], ["N", 0.8333, 0.6667, 0.1863], ["N", 0.8333, 0.1667, 0.1863], ["Ga", 0.0, 0.5, 0.2296], ["Ga", 0.1667, 0.8333, 0.2296], ["Ga", 0.0, 0.0, 0.2296], ["Ga", 0.1667, 0.3333, 0.2296], ["Ga", 0.3333, 0.6667, 0.2296], ["Ga", 0.3333, 0.1667, 0.2296], ["Ga", 0.5, 0.5, 0.2296], ["Ga", 0.6667, 0.8333, 0.2296], ["Ga", 0.5, 0.0, 0.2296], ["Ga", 0.6667, 0.3333, 0.2296], ["Ga", 0.8333, 0.6667, 0.2296], ["Ga", 0.8333, 0.1667, 0.2296], ["N", 0.1667, 0.6667, 0.2437], ["N", 0.3333, 1.0, 0.2437], ["N", 0.1667, 0.1667, 0.2437], ["N", 0.3333, 0.5, 0.2437], ["N", 0.5, 0.8333, 0.2437], ["N", 0.5, 0.3333, 0.2437], ["N", 0.6667, 0.6667, 0.2437], ["N", 0.8333, 1.0, 0.2437], ["N", 0.6667, 0.1667, 0.2437], ["N", 0.8333, 0.5, 0.2437], ["N", 0.0, 0.8333, 0.2437], ["N", 1.0, 0.3333, 0.2437], ["H", 0.3333, 1.0, 0.2663], ["H", 0.1667, 0.1667, 0.2663], ["H", 0.3333, 0.5, 0.2663], ["H", 0.5, 0.8333, 0.2663], ["H", 0.6667, 0.6667, 0.2663], ["H", 0.6667, 0.1667, 0.2663], ["H", 0.8333, 0.5, 0.2663], ["H", 0.0, 0.8333, 0.2663], ["H", 1.0, 0.3333, 0.2663], ["O", 0.2096, 0.7697, 0.7985], ["Be", 0.3278, 0.6613, 0.9268], ["Be", 0.6051, 0.5442, 0.6852], ["O", 0.7812, 0.9347, 0.9071], ["Be", 0.5784, 0.7719, 0.768], ["Be", 0.7075, 0.3938, 0.8637], ["Be", 0.6853, 0.313, 0.9163], ["O", 0.0248, 0.1865, 0.7693], ["O", 0.9869, 0.7832, 0.7759], ["O", 0.8674, 0.6302, 0.6573], ["Be", 0.331, 0.321, 0.8193], ["O", 0.2716, 0.5454, 0.7507], ["O", 0.3862, 0.0994, 0.7117], ["O", 0.3159, 0.1425, 0.66], ["Ga", 0.8093, 0.9517, 0.7467], ["Be", 0.5672, 0.6489, 0.9371], ["O", 0.5197, 0.0458, 0.6594], ["O", 0.7075, 0.6777, 0.7031], ["O", 0.694, 0.636, 0.812], ["O", 0.4776, 0.5155, 0.9587], ["Be", 0.1451, 0.5441, 0.7336], ["O", 0.3008, 0.7851, 0.9153], ["Be", 0.4766, 0.667, 0.6689], ["O", 0.7311, 0.3053, 0.8406], ["Be", 0.6632, 0.1353, 0.9467], ["Be", 0.5836, 0.4726, 0.8978], ["Ga", 0.599, 0.8075, 0.89], ["Be", 0.1385, 0.5151, 0.8822], ["O", 0.3362, 0.6597, 0.6564], ["O", 0.0166, 0.2054, 0.7083], ["O", 0.8778, 0.9817, 0.8115], ["O", 0.5308, 0.9236, 0.8781], ["O", 0.6219, 0.8088, 0.6582], ["O", 0.9404, 0.6085, 0.9304], ["Ga", 0.3047, 0.0395, 0.8334], ["O", 0.9973, 0.9997, 0.8628], ["Ga", 0.348, 0.9745, 0.6812], ["O", 0.174, 0.8518, 0.661], ["O", 0.6305, 0.4868, 0.8627], ["Ga", 0.9439, 0.6002, 0.8895], ["O", 0.1455, 0.2191, 0.8232], ["O", 0.5581, 0.3351, 0.9107], ["Be", 0.2527, 0.4683, 0.7796], ["O", 0.547, 0.7933, 0.8007], ["Be", 0.1507, 0.4842, 0.9489], ["O", 0.0611, 0.8909, 0.9074], ["Ga", 0.3231, 0.8038, 0.8749], ["O", 0.8549, 0.4869, 0.7031], ["Be", 0.2967, 0.6794, 0.6886], ["O", 0.1335, 0.9701, 0.8153], ["O", 0.8833, 0.7121, 0.8713], ["Be", 0.603, 0.0039, 0.7607], ["O", 0.4718, 0.6861, 0.9158], ["O", 0.7923, 0.1272, 0.8685], ["Be", 0.3005, 0.533, 0.84], ["O", 0.5007, 0.0563, 0.7627], ["O", 0.8729, 0.7784, 0.9651], ["Ga", 0.517, 0.1775, 0.7934], ["Ga", 0.8035, 0.9581, 0.9476], ["Be", 0.1593, 0.2954, 0.6938], ["O", 0.6466, 0.8014, 0.96], ["Ga", 0.398, 0.363, 0.7482], ["O", 0.7996, 0.4175, 0.8914], ["O", 0.1072, 0.629, 0.8737], ["O", 0.5717, 0.4023, 0.6972], ["O", 0.1728, 0.4822, 0.8062], ["Be", 0.6737, 0.3609, 0.7535], ["Ga", 0.9184, 0.0842, 0.8848], ["O", 0.6975, 0.3178, 0.7856], ["O", 0.1566, 0.3537, 0.6626], ["Be", 0.8729, 0.1276, 0.6923], ["O", 0.8083, 0.151, 0.6632], ["O", 0.9893, 0.9812, 0.7381], ["Be", 0.03, 0.0321, 0.8281], ["O", 0.4435, 0.6773, 0.7036], ["Ga", 0.0807, 0.5799, 0.791], ["Be", 0.6512, 0.0737, 0.8869], ["Be", 0.7238, 0.6584, 0.8768], ["O", 0.165, 0.4171, 0.861], ["Be", 0.6763, 0.6335, 0.7382], ["Be", 0.9732, 0.8658, 0.8791], ["Be", 0.3342, 0.3834, 0.9489], ["Ga", 0.7154, 0.8158, 0.8195], ["O", 0.285, 0.3031, 0.7134], ["O", 0.0063, 0.4586, 0.9617], ["Be", 0.5711, 0.5432, 0.8368], ["O", 0.9113, 0.5373, 0.8083], ["O", 0.489, 0.2742, 0.7577], ["Be", 0.8724, 0.4893, 0.6698], ["Ga", 0.9975, 0.7844, 0.6789], ["Be", 0.0685, 0.2022, 0.9431], ["Be", 0.1134, 0.8441, 0.7969], ["Be", 0.9978, 0.847, 0.7441], ["Be", 0.8862, 0.1244, 0.7934], ["O", 0.0333, 0.5559, 0.7512], ["Be", 0.209, 0.9581, 0.8956], ["O", 0.3492, 0.832, 0.7018], ["O", 0.922, 0.2524, 0.8187], ["O", 0.6557, 0.6225, 0.9093], ["O", 0.348, 0.7002, 0.8449], ["O", 0.7108, 0.327, 0.6609], ["Be", 0.6986, 0.3695, 0.7014], ["O", 0.7163, 0.771, 0.7596], ["O", 0.7561, 0.5419, 0.7511], ["Ga", 0.3989, 0.2514, 0.6916], ["O", 0.9364, 0.9096, 0.6634], ["O", 0.2553, 0.9266, 0.8659], ["O", 0.4037, 0.2228, 0.8199], ["O", 0.5049, 0.5393, 0.6607], ["O", 0.3347, 0.2363, 0.9615], ["Be", 0.4629, 0.8176, 0.7173], ["Ga", 0.8231, 0.6238, 0.7881], ["O", 0.1641, 0.5442, 0.7006], ["O", 0.9934, 0.0575, 0.9592], ["Be", 0.9231, 0.5852, 0.7294], ["O", 0.1809, 0.8598, 0.9622], ["Ga", 0.3477, 0.929, 0.9407], ["Be", 0.0838, 0.3315, 0.8297], ["O", 0.1867, 0.4985, 0.9133], ["Ga", 0.3971, 0.8229, 0.8123], ["O", 0.6577, 0.7427, 0.8581], ["O", 0.2843, 0.6284, 0.9603], ["Ga", 0.0101, 0.7894, 0.9422], ["O", 0.5077, 0.5515, 0.7447], ["O", 0.9982, 0.7542, 0.7186], ["Ga", 0.3831, 0.2291, 0.9232], ["O", 0.7299, 0.3418, 0.9549], ["Be", 0.1442, 0.2274, 0.7894], ["O", 0.7814, 0.1112, 0.9603], ["Be", 0.7968, 0.3782, 0.811], ["Be", 0.0384, 0.1411, 0.7373], ["O", 0.447, 0.0085, 0.8195], ["Be", 0.1913, 0.3606, 0.8999], ["O", 0.5362, 0.8535, 0.7467], ["O", 0.6611, 0.2602, 0.7259], ["O", 0.5084, 0.0306, 0.9613], ["O", 0.3302, 0.0509, 0.9153], ["Ga", 0.7629, 0.8438, 0.6836], ["Be", 0.1088, 0.4638, 0.672], ["Be", 0.5057, 0.1539, 0.7361], ["O", 0.3209, 0.3515, 0.9125], ["O", 0.7567, 0.0553, 0.7703], ["O", 0.9987, 0.4821, 0.6559], ["O", 0.1719, 0.3461, 0.9598], ["Be", 0.8145, 0.2265, 0.8434], ["O", 0.6527, 0.157, 0.9134], ["O", 0.2931, 0.3489, 0.7815], ["Be", 0.8866, 0.4666, 0.9472], ["Be", 0.6752, 0.1701, 0.6658], ["Be", 0.4019, 0.5863, 0.731], ["O", 0.7729, 0.9828, 0.7077], ["O", 0.4071, 0.4767, 0.8325], ["O", 0.0488, 0.2165, 0.9094]]}, "structure_after_r2scan": {"lattice_angstrom": [[9.567, 5.524, 0.0], [-9.567, 5.524, 0.0], [0.0, 0.0, 45.248]], "sites_fractional": [["Ga", 0.9986, 0.4969, 0.6163], ["Ga", 0.1677, 0.834, 0.6196], ["Ga", 0.9912, 0.9874, 0.6228], ["Ga", 0.166, 0.3338, 0.622], ["Ga", 0.3296, 0.666, 0.6169], ["Ga", 0.3314, 0.1648, 0.6201], ["Ga", 0.4997, 0.5037, 0.6209], ["Ga", 0.6604, 0.8304, 0.6186], ["Ga", 0.5018, 0.0016, 0.6192], ["Ga", 0.669, 0.333, 0.6203], ["Ga", 0.8355, 0.6614, 0.6184], ["Ga", 0.8362, 0.1667, 0.6214], ["N", 0.1642, 0.668, 0.6046], ["N", 0.334, 0.0, 0.6056], ["N", 0.1592, 0.1612, 0.6085], ["N", 0.3315, 0.4965, 0.6054], ["N", 0.4978, 0.8348, 0.6044], ["N", 0.5006, 0.3348, 0.6076], ["N", 0.6693, 0.6664, 0.6058], ["N", 0.8323, 0.998, 0.6074], ["N", 0.6704, 0.1669, 0.6057], ["N", 0.8305, 0.4949, 0.6038], ["N", 0.0007, 0.8321, 0.6057], ["N", 0.0004, 0.3283, 0.6054], ["Ga", 0.1665, 0.6676, 0.5619], ["Ga", 0.3336, 0.9999, 0.5627], ["Ga", 0.1648, 0.1659, 0.564], ["Ga", 0.3328, 0.4985, 0.5627], ["Ga", 0.4999, 0.8343, 0.562], ["Ga", 0.5006, 0.334, 0.5635], ["Ga", 0.6669, 0.6663, 0.5627], ["Ga", 0.8339, 0.0004, 0.5634], ["Ga", 0.6678, 0.1671, 0.5629], ["Ga", 0.8324, 0.4991, 0.5617], ["Ga", 0.0004, 0.8338, 0.5627], ["Ga", 0.0001, 0.3316, 0.5626], ["N", 0.0, 0.5, 0.5485], ["N", 0.1667, 0.8333, 0.5485], ["N", 0.0, 0.0, 0.5485], ["N", 0.1667, 0.3333, 0.5485], ["N", 0.3333, 0.6667, 0.5485], ["N", 0.3333, 0.1667, 0.5485], ["N", 0.5, 0.5, 0.5485], ["N", 0.6667, 0.8333, 0.5485], ["N", 0.5, 0.0, 0.5485], ["N", 0.6667, 0.3333, 0.5485], ["N", 0.8333, 0.6667, 0.5485], ["N", 0.8333, 0.1667, 0.5485], ["Ga", 0.0, 0.5, 0.5053], ["Ga", 0.1667, 0.8333, 0.5053], ["Ga", 0.0, 0.0, 0.5053], ["Ga", 0.1667, 0.3333, 0.5053], ["Ga", 0.3333, 0.6667, 0.5053], ["Ga", 0.3333, 0.1667, 0.5053], ["Ga", 0.5, 0.5, 0.5053], ["Ga", 0.6667, 0.8333, 0.5053], ["Ga", 0.5, 0.0, 0.5053], ["Ga", 0.6667, 0.3333, 0.5053], ["Ga", 0.8333, 0.6667, 0.5053], ["Ga", 0.8333, 0.1667, 0.5053], ["N", 0.1667, 0.6667, 0.4911], ["N", 0.3333, 1.0, 0.4911], ["N", 0.1667, 0.1667, 0.4911], ["N", 0.3333, 0.5, 0.4911], ["N", 0.5, 0.8333, 0.4911], ["N", 0.5, 0.3333, 0.4911], ["N", 0.6667, 0.6667, 0.4911], ["N", 0.8333, 1.0, 0.4911], ["N", 0.6667, 0.1667, 0.4911], ["N", 0.8333, 0.5, 0.4911], ["N", 0.0, 0.8333, 0.4911], ["N", 1.0, 0.3333, 0.4911], ["Ga", 0.1667, 0.6667, 0.4479], ["Ga", 0.3333, 1.0, 0.4479], ["Ga", 0.1667, 0.1667, 0.4479], ["Ga", 0.3333, 0.5, 0.4479], ["Ga", 0.5, 0.8333, 0.4479], ["Ga", 0.5, 0.3333, 0.4479], ["Ga", 0.6667, 0.6667, 0.4479], ["Ga", 0.8333, 1.0, 0.4479], ["Ga", 0.6667, 0.1667, 0.4479], ["Ga", 0.8333, 0.5, 0.4479], ["Ga", 0.0, 0.8333, 0.4479], ["Ga", 1.0, 0.3333, 0.4479], ["N", 0.0, 0.5, 0.4337], ["N", 0.1667, 0.8333, 0.4337], ["N", 0.0, 0.0, 0.4337], ["N", 0.1667, 0.3333, 0.4337], ["N", 0.3333, 0.6667, 0.4337], ["N", 0.3333, 0.1667, 0.4337], ["N", 0.5, 0.5, 0.4337], ["N", 0.6667, 0.8333, 0.4337], ["N", 0.5, 0.0, 0.4337], ["N", 0.6667, 0.3333, 0.4337], ["N", 0.8333, 0.6667, 0.4337], ["N", 0.8333, 0.1667, 0.4337], ["Ga", 0.0, 0.5, 0.3905], ["Ga", 0.1667, 0.8333, 0.3905], ["Ga", 0.0, 0.0, 0.3905], ["Ga", 0.1667, 0.3333, 0.3905], ["Ga", 0.3333, 0.6667, 0.3905], ["Ga", 0.3333, 0.1667, 0.3905], ["Ga", 0.5, 0.5, 0.3905], ["Ga", 0.6667, 0.8333, 0.3905], ["Ga", 0.5, 0.0, 0.3905], ["Ga", 0.6667, 0.3333, 0.3905], ["Ga", 0.8333, 0.6667, 0.3905], ["Ga", 0.8333, 0.1667, 0.3905], ["N", 0.1667, 0.6667, 0.3763], ["N", 0.3333, 1.0, 0.3763], ["N", 0.1667, 0.1667, 0.3763], ["N", 0.3333, 0.5, 0.3763], ["N", 0.5, 0.8333, 0.3763], ["N", 0.5, 0.3333, 0.3763], ["N", 0.6667, 0.6667, 0.3763], ["N", 0.8333, 1.0, 0.3763], ["N", 0.6667, 0.1667, 0.3763], ["N", 0.8333, 0.5, 0.3763], ["N", 0.0, 0.8333, 0.3763], ["N", 1.0, 0.3333, 0.3763], ["H", 0.3333, 1.0, 0.3538], ["H", 0.1667, 0.1667, 0.3538], ["H", 0.3333, 0.5, 0.3538], ["H", 0.5, 0.8333, 0.3538], ["H", 0.6667, 0.6667, 0.3538], ["H", 0.6667, 0.1667, 0.3538], ["H", 0.8333, 0.5, 0.3538], ["H", 0.0, 0.8333, 0.3538], ["H", 1.0, 0.3333, 0.3538], ["Ga", 0.003, 0.4978, 0.0014], ["Ga", 0.1697, 0.8376, 0.0035], ["Ga", 0.9997, 0.0022, 0.9996], ["Ga", 0.1652, 0.3327, 0.002], ["Ga", 0.3289, 0.6624, 0.9993], ["Ga", 0.3361, 0.1756, 0.9996], ["Ga", 0.4999, 0.5025, 0.9987], ["Ga", 0.6573, 0.8237, 0.0006], ["Ga", 0.5023, 0.0039, 0.0022], ["Ga", 0.6766, 0.3421, 0.9958], ["Ga", 0.8378, 0.6821, 0.0006], ["Ga", 0.8281, 0.16, 0.9997], ["N", 0.1663, 0.6676, 0.015], ["N", 0.3374, 0.0084, 0.0145], ["N", 0.1666, 0.1671, 0.0146], ["N", 0.3325, 0.4993, 0.0149], ["N", 0.4945, 0.8315, 0.014], ["N", 0.5091, 0.3389, 0.0124], ["N", 0.6644, 0.6634, 0.015], ["N", 0.8282, 0.9934, 0.0141], ["N", 0.6694, 0.1738, 0.0137], ["N", 0.8381, 0.5093, 0.0123], ["N", 0.0068, 0.8424, 0.0161], ["N", 0.9952, 0.3262, 0.0149], ["Ga", 0.1669, 0.6665, 0.0578], ["Ga", 0.3341, 0.0021, 0.0576], ["Ga", 0.1664, 0.1661, 0.0574], ["Ga", 0.3338, 0.5002, 0.0574], ["Ga", 0.499, 0.8324, 0.0573], ["Ga", 0.5024, 0.3348, 0.0562], ["Ga", 0.6659, 0.6657, 0.0575], ["Ga", 0.8329, 0.9991, 0.0571], ["Ga", 0.6678, 0.169, 0.057], ["Ga", 0.8332, 0.5011, 0.0564], ["Ga", 0.0005, 0.8348, 0.0583], ["Ga", 0.9992, 0.3316, 0.0577], ["N", 0.0, 0.5, 0.0715], ["N", 0.1667, 0.8333, 0.0715], ["N", 0.0, 0.0, 0.0715], ["N", 0.1667, 0.3333, 0.0715], ["N", 0.3333, 0.6667, 0.0715], ["N", 0.3333, 0.1667, 0.0715], ["N", 0.5, 0.5, 0.0715], ["N", 0.6667, 0.8333, 0.0715], ["N", 0.5, 0.0, 0.0715], ["N", 0.6667, 0.3333, 0.0715], ["N", 0.8333, 0.6667, 0.0715], ["N", 0.8333, 0.1667, 0.0715], ["Ga", 0.0, 0.5, 0.1148], ["Ga", 0.1667, 0.8333, 0.1148], ["Ga", 0.0, 0.0, 0.1148], ["Ga", 0.1667, 0.3333, 0.1148], ["Ga", 0.3333, 0.6667, 0.1148], ["Ga", 0.3333, 0.1667, 0.1148], ["Ga", 0.5, 0.5, 0.1148], ["Ga", 0.6667, 0.8333, 0.1148], ["Ga", 0.5, 0.0, 0.1148], ["Ga", 0.6667, 0.3333, 0.1148], ["Ga", 0.8333, 0.6667, 0.1148], ["Ga", 0.8333, 0.1667, 0.1148], ["N", 0.1667, 0.6667, 0.1289], ["N", 0.3333, 1.0, 0.1289], ["N", 0.1667, 0.1667, 0.1289], ["N", 0.3333, 0.5, 0.1289], ["N", 0.5, 0.8333, 0.1289], ["N", 0.5, 0.3333, 0.1289], ["N", 0.6667, 0.6667, 0.1289], ["N", 0.8333, 1.0, 0.1289], ["N", 0.6667, 0.1667, 0.1289], ["N", 0.8333, 0.5, 0.1289], ["N", 0.0, 0.8333, 0.1289], ["N", 1.0, 0.3333, 0.1289], ["Ga", 0.1667, 0.6667, 0.1722], ["Ga", 0.3333, 1.0, 0.1722], ["Ga", 0.1667, 0.1667, 0.1722], ["Ga", 0.3333, 0.5, 0.1722], ["Ga", 0.5, 0.8333, 0.1722], ["Ga", 0.5, 0.3333, 0.1722], ["Ga", 0.6667, 0.6667, 0.1722], ["Ga", 0.8333, 1.0, 0.1722], ["Ga", 0.6667, 0.1667, 0.1722], ["Ga", 0.8333, 0.5, 0.1722], ["Ga", 0.0, 0.8333, 0.1722], ["Ga", 1.0, 0.3333, 0.1722], ["N", 0.0, 0.5, 0.1863], ["N", 0.1667, 0.8333, 0.1863], ["N", 0.0, 0.0, 0.1863], ["N", 0.1667, 0.3333, 0.1863], ["N", 0.3333, 0.6667, 0.1863], ["N", 0.3333, 0.1667, 0.1863], ["N", 0.5, 0.5, 0.1863], ["N", 0.6667, 0.8333, 0.1863], ["N", 0.5, 0.0, 0.1863], ["N", 0.6667, 0.3333, 0.1863], ["N", 0.8333, 0.6667, 0.1863], ["N", 0.8333, 0.1667, 0.1863], ["Ga", 0.0, 0.5, 0.2296], ["Ga", 0.1667, 0.8333, 0.2296], ["Ga", 0.0, 0.0, 0.2296], ["Ga", 0.1667, 0.3333, 0.2296], ["Ga", 0.3333, 0.6667, 0.2296], ["Ga", 0.3333, 0.1667, 0.2296], ["Ga", 0.5, 0.5, 0.2296], ["Ga", 0.6667, 0.8333, 0.2296], ["Ga", 0.5, 0.0, 0.2296], ["Ga", 0.6667, 0.3333, 0.2296], ["Ga", 0.8333, 0.6667, 0.2296], ["Ga", 0.8333, 0.1667, 0.2296], ["N", 0.1667, 0.6667, 0.2437], ["N", 0.3333, 1.0, 0.2437], ["N", 0.1667, 0.1667, 0.2437], ["N", 0.3333, 0.5, 0.2437], ["N", 0.5, 0.8333, 0.2437], ["N", 0.5, 0.3333, 0.2437], ["N", 0.6667, 0.6667, 0.2437], ["N", 0.8333, 1.0, 0.2437], ["N", 0.6667, 0.1667, 0.2437], ["N", 0.8333, 0.5, 0.2437], ["N", 0.0, 0.8333, 0.2437], ["N", 1.0, 0.3333, 0.2437], ["H", 0.3333, 1.0, 0.2663], ["H", 0.1667, 0.1667, 0.2663], ["H", 0.3333, 0.5, 0.2663], ["H", 0.5, 0.8333, 0.2663], ["H", 0.6667, 0.6667, 0.2663], ["H", 0.6667, 0.1667, 0.2663], ["H", 0.8333, 0.5, 0.2663], ["H", 0.0, 0.8333, 0.2663], ["H", 1.0, 0.3333, 0.2663], ["O", 0.2041, 0.7716, 0.7991], ["Be", 0.3243, 0.6603, 0.9269], ["Be", 0.6041, 0.5482, 0.6853], ["O", 0.7759, 0.9346, 0.9072], ["Be", 0.5737, 0.7764, 0.7686], ["Be", 0.7046, 0.3949, 0.8649], ["Be", 0.6831, 0.3145, 0.9184], ["O", 0.0208, 0.1886, 0.7695], ["O", 0.9819, 0.7851, 0.7758], ["O", 0.8651, 0.6326, 0.6574], ["Be", 0.3242, 0.321, 0.82], ["O", 0.2671, 0.5481, 0.7507], ["O", 0.3864, 0.1044, 0.7118], ["O", 0.319, 0.1464, 0.66], ["Ga", 0.804, 0.9527, 0.7468], ["Be", 0.5619, 0.6452, 0.9367], ["O", 0.5199, 0.0483, 0.6595], ["O", 0.7046, 0.6815, 0.7035], ["O", 0.6877, 0.6367, 0.8123], ["O", 0.473, 0.5125, 0.9587], ["Be", 0.1419, 0.5478, 0.7336], ["O", 0.2937, 0.7808, 0.9155], ["Be", 0.475, 0.6704, 0.6689], ["O", 0.7301, 0.3098, 0.8415], ["Be", 0.6514, 0.1068, 0.9454], ["Be", 0.5832, 0.472, 0.8978], ["Ga", 0.5922, 0.8109, 0.8899], ["Be", 0.1315, 0.5124, 0.8824], ["O", 0.3357, 0.6642, 0.6564], ["O", 0.0135, 0.208, 0.7085], ["O", 0.8722, 0.9825, 0.8116], ["O", 0.522, 0.9255, 0.8786], ["O", 0.6203, 0.8113, 0.6582], ["O", 0.9485, 0.6178, 0.9306], ["Ga", 0.2964, 0.0377, 0.8335], ["O", 0.9918, 0.0022, 0.8629], ["Ga", 0.3478, 0.9797, 0.6811], ["O", 0.1718, 0.856, 0.6611], ["O", 0.6288, 0.4888, 0.8628], ["Ga", 0.9402, 0.6031, 0.8899], ["O", 0.1412, 0.2215, 0.8233], ["O", 0.5538, 0.3318, 0.9098], ["Be", 0.2471, 0.4703, 0.7796], ["O", 0.5423, 0.7966, 0.8012], ["Be", 0.147, 0.4829, 0.9491], ["O", 0.0588, 0.8997, 0.9079], ["Ga", 0.3101, 0.7993, 0.875], ["O", 0.8535, 0.4905, 0.7032], ["Be", 0.2951, 0.6838, 0.6885], ["O", 0.1255, 0.9696, 0.8155], ["O", 0.8796, 0.7158, 0.8724], ["Be", 0.5994, 0.0075, 0.761], ["O", 0.4682, 0.686, 0.9157], ["O", 0.7845, 0.1263, 0.8684], ["Be", 0.2965, 0.534, 0.8406], ["O", 0.498, 0.0607, 0.7633], ["O", 0.8692, 0.7785, 0.9651], ["Ga", 0.5092, 0.1796, 0.7939], ["Ga", 0.8032, 0.9499, 0.9476], ["Be", 0.1562, 0.2956, 0.6938], ["O", 0.6423, 0.7975, 0.9601], ["Ga", 0.3914, 0.3643, 0.7483], ["O", 0.7968, 0.4206, 0.8928], ["O", 0.1016, 0.6273, 0.8737], ["O", 0.5719, 0.4066, 0.6971], ["O", 0.167, 0.4837, 0.8061], ["Be", 0.6674, 0.3666, 0.7545], ["Ga", 0.9113, 0.0851, 0.8849], ["O", 0.6885, 0.3248, 0.787], ["O", 0.1539, 0.3559, 0.6628], ["Be", 0.8701, 0.1294, 0.6925], ["O", 0.8075, 0.1533, 0.6632], ["O", 0.9845, 0.9832, 0.7383], ["Be", 0.0232, 0.0316, 0.8281], ["O", 0.4402, 0.6808, 0.7037], ["Ga", 0.0757, 0.5821, 0.7911], ["Be", 0.6441, 0.0753, 0.8867], ["Be", 0.7193, 0.6612, 0.8772], ["O", 0.1594, 0.4166, 0.8611], ["Be", 0.6705, 0.6353, 0.7384], ["Be", 0.9697, 0.8704, 0.8794], ["Be", 0.3293, 0.3812, 0.9489], ["Ga", 0.7103, 0.817, 0.8199], ["O", 0.2824, 0.3056, 0.7131], ["O", 0.0034, 0.459, 0.9618], ["Be", 0.5662, 0.5411, 0.8368], ["O", 0.9067, 0.5412, 0.8085], ["O", 0.4816, 0.2755, 0.7581], ["Be", 0.8684, 0.4904, 0.6698], ["Ga", 0.995, 0.7869, 0.6789], ["Be", 0.065, 0.2, 0.9431], ["Be", 0.1072, 0.8447, 0.7971], ["Be", 0.9939, 0.8497, 0.7441], ["Be", 0.882, 0.1264, 0.7935], ["O", 0.03, 0.5596, 0.7512], ["Be", 0.2056, 0.9625, 0.8957], ["O", 0.3464, 0.8359, 0.7019], ["O", 0.9173, 0.2524, 0.8189], ["O", 0.6514, 0.6199, 0.9098], ["O", 0.3428, 0.6999, 0.8453], ["O", 0.7104, 0.3295, 0.6607], ["Be", 0.6976, 0.3746, 0.7027], ["O", 0.7098, 0.7724, 0.76], ["O", 0.7483, 0.544, 0.7514], ["Ga", 0.3988, 0.2561, 0.6917], ["O", 0.9345, 0.9129, 0.6636], ["O", 0.2445, 0.9242, 0.8661], ["O", 0.3946, 0.2219, 0.8204], ["O", 0.5029, 0.542, 0.6608], ["O", 0.3309, 0.2332, 0.9614], ["Be", 0.4593, 0.8209, 0.7175], ["Ga", 0.8173, 0.6267, 0.7881], ["O", 0.1615, 0.5496, 0.7006], ["O", 0.9925, 0.0561, 0.9593], ["Be", 0.9244, 0.5898, 0.7291], ["O", 0.1789, 0.8653, 0.9627], ["Ga", 0.3409, 0.9252, 0.9404], ["Be", 0.0783, 0.3321, 0.8296], ["O", 0.1821, 0.4966, 0.9135], ["Ga", 0.3917, 0.8241, 0.8129], ["O", 0.6553, 0.7467, 0.8588], ["O", 0.2816, 0.6265, 0.9605], ["Ga", 0.0096, 0.7966, 0.9422], ["O", 0.5019, 0.552, 0.7443], ["O", 0.9954, 0.7575, 0.7186], ["Ga", 0.3801, 0.2283, 0.9231], ["O", 0.7314, 0.362, 0.9548], ["Be", 0.1402, 0.2295, 0.7895], ["O", 0.7763, 0.1027, 0.9603], ["Be", 0.7903, 0.3845, 0.8119], ["Be", 0.0337, 0.1432, 0.7376], ["O", 0.4401, 0.0095, 0.82], ["Be", 0.186, 0.3586, 0.9001], ["O", 0.5311, 0.8565, 0.7471], ["O", 0.6593, 0.2666, 0.7272], ["O", 0.5031, 0.0174, 0.961], ["O", 0.3293, 0.0502, 0.9152], ["Ga", 0.7607, 0.8469, 0.6838], ["Be", 0.1051, 0.4652, 0.6725], ["Be", 0.5029, 0.1587, 0.7367], ["O", 0.3147, 0.3483, 0.9128], ["O", 0.7525, 0.0575, 0.7704], ["O", 0.9964, 0.4847, 0.6561], ["O", 0.1678, 0.344, 0.9599], ["Be", 0.8103, 0.2278, 0.8434], ["O", 0.6507, 0.1569, 0.9143], ["O", 0.2883, 0.352, 0.7816], ["Be", 0.8879, 0.4759, 0.9474], ["Be", 0.675, 0.1732, 0.6653], ["Be", 0.3974, 0.5883, 0.7309], ["O", 0.7694, 0.9854, 0.7079], ["O", 0.4022, 0.4769, 0.833], ["O", 0.043, 0.2157, 0.9097]]}, "definitions": "The barrier for holes is the channel's valence edge less the insulator's, and that for electrons is the insulator's conduction edge less the channel's. By our own rule, the glass's valence edge passes over one filled level for every 20 anions, which in oxides usually puts it 0.2 to 0.7 eV under the highest, and with nitrogen can put it further. Its conduction edge passes over up to as many empty levels that are spread over fewer than ten atoms.", "run_times": ["r²SCAN and HSE06 on the channel's crystal (4 atoms): 11 s on 16 vCPUs (Intel Xeon).", "melt, quench and vibrations of the glass with PET-MAD, 6 runs (142 atoms): 1,276 to 2,958 s each on 4 vCPUs (AMD EPYC, Intel Xeon).", "r²SCAN relaxation of the glass in the DFT code, 6 runs (142 atoms): 144 to 453 s each on 16 vCPUs (AMD EPYC).", "levels of the glass in the DFT code, once with HSE06 and twice with dielectric-dependent PBE0, 6 runs (142 atoms): 230 to 778 s each on 16 vCPUs (AMD EPYC, Intel Xeon).", "melt and quench of the insulator on the channel with PET-MAD, 10 runs (321 atoms): 664 to 4,198 s each on 16 vCPUs (AMD EPYC, Intel Xeon).", "r²SCAN relaxation of the stack in the DFT code, 10 runs (411 atoms): 294 to 459 s each on 16 vCPUs (AMD EPYC, Intel Xeon)."]}